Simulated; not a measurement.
{"formula": "Gd2W4O15", "space_group": "P2_1/c", "property": "electric field gradients and quadrupole couplings", "method": {"name": "r²SCAN", "program": "dft", "known_error": "In our tests on 74 crystals, none a known magnet or with a U, 83 quadrupole couplings lay typically 10% from the measured ones, but small ones can be far off, and in four salts with nearly degenerate d orbitals Fe's Mössbauer splittings were mostly 1.6 to 3 times too large."}, "notes": ["The gradients are for atoms at rest. Vzz is the tensor's principal value of largest size. A coupling is the size of eQVzz/h, for the isotope's tabulated quadrupole moment Q (Stone, IAEA, INDC(NDS)-0833, 2021). A site's number counts its element's sites in the structure's order.", "Spin–orbit coupling is left out, which can move the gradients at and beside Gd and W. In our tests it moved some heavy elements' by next to nothing, and Bi's in Bi₂Se₃ by over half.", "The gradient at Gd is less sure than the known error says: in our tests on three metals, Gd's was 0.4 to 1.6 times the measured one.", "We haven't compared a gradient at W1 and W2 with measurement, so the known error doesn't cover it.", "The gradients are those of the magnetic state, whose order, uneven filling of the orbitals or slight distortion can give a site a gradient or an asymmetry that the structure's symmetry forbids. Where it makes a site's atoms differ, the largest is given. An NQR line leaves out the hyperfine field of that order, which would split it.", "The remaining notes are on the crystal's structure and ground state.", "In a wide-gap oxide of Ti, V, Nb, Ta, Mo or W, the gap in r²SCAN is typically 0 to 15% below the measured edge of absorption, by our tests.", "r²SCAN can choose the wrong magnetic order, or give one to a crystal that really has none."], "caution": "Some of these results are doubtful; see the notes after them.", "values": {"sites": {"Gd": {"Vzz_1e21_V_per_m2": 7.93, "asymmetry": 0.4, "isotope": "155Gd", "quadrupole_coupling_size_MHz": 243, "highest_NQR_line_MHz": 125}, "W1": {"Vzz_1e21_V_per_m2": 13.9, "asymmetry": 0.52}, "W2": {"Vzz_1e21_V_per_m2": 6.57, "asymmetry": 0.31}, "O1": {"Vzz_1e21_V_per_m2": 7.1, "asymmetry": 0.47, "Vzz_axis": "towards a neighbouring W", "isotope": "17O", "quadrupole_coupling_size_MHz": 4.39, "highest_NQR_line_MHz": 1.27}, "O2": {"Vzz_1e21_V_per_m2": -2.23, "asymmetry": 0.88, "Vzz_axis": "at 85° to its shortest bond (to W)", "isotope": "17O", "quadrupole_coupling_size_MHz": 1.38, "highest_NQR_line_MHz": 0.373}, "O3": {"Vzz_1e21_V_per_m2": -2.68, "asymmetry": 0.72, "Vzz_axis": "at 82° to its shortest bond (to W)", "isotope": "17O", "quadrupole_coupling_size_MHz": 1.66, "highest_NQR_line_MHz": 0.46}, "O4": {"Vzz_1e21_V_per_m2": 3.32, "asymmetry": 0.71, "Vzz_axis": "at 13° to its shortest bond (to W)", "isotope": "17O", "quadrupole_coupling_size_MHz": 2.06, "highest_NQR_line_MHz": 0.571}, "O5": {"Vzz_1e21_V_per_m2": 1.91, "asymmetry": 0.77, "Vzz_axis": "towards a neighbouring W", "isotope": "17O", "quadrupole_coupling_size_MHz": 1.18, "highest_NQR_line_MHz": 0.324}, "O6": {"Vzz_1e21_V_per_m2": -1.97, "asymmetry": 0.17, "Vzz_axis": "at 86° to its shortest bond (to W)", "isotope": "17O", "quadrupole_coupling_size_MHz": 1.22, "highest_NQR_line_MHz": 0.364}, "O7": {"Vzz_1e21_V_per_m2": 2.07, "asymmetry": 0.16, "Vzz_axis": "at 12° to its shortest bond (to W)", "isotope": "17O", "quadrupole_coupling_size_MHz": 1.28, "highest_NQR_line_MHz": 0.383}, "O8": {"Vzz_1e21_V_per_m2": 2.24, "asymmetry": 0.48, "Vzz_axis": "towards a neighbouring W", "isotope": "17O", "quadrupole_coupling_size_MHz": 1.38, "highest_NQR_line_MHz": 0.399}}}, "structure": {"cell": {"a": 6.79, "b": 9.753, "c": 10.765, "beta": 105.64}, "sites": [["Gd", "4e", 0.2893, 0.0239, 0.7234], ["W", "4e", 0.1137, 0.0971, 0.1534], ["W", "4e", 0.4172, 0.7456, 0.9887], ["O", "2a", 0, 0, 0], ["O", "4e", 0.0567, 0.03, 0.2919], ["O", "4e", 0.1104, 0.2227, 0.6469], ["O", "4e", 0.2463, 0.6336, 0.3862], ["O", "4e", 0.2833, 0.6546, 0.0824], ["O", "4e", 0.3749, 0.0584, 0.1783], ["O", "4e", 0.3789, 0.1664, 0.9031], ["O", "4e", 0.4837, 0.1296, 0.6049]], "relaxed_in": "r²SCAN", "starting_structure": "a calculated one from the Materials Project"}, "ground_state": {"method": "r²SCAN", "program": "dft", "energy_above_hull_meV_per_atom": 24, "magnetic_order": "antiferromagnetic", "kind_of_order_is_decided_in_this_method": false}, "notes_on_the_results": {"notes": ["By Löwdin's projections, O1's p orbital along the axis of Vzz holds 1.53 electrons, and the two across it 1.72 each on average; O3's p orbital along the axis of Vzz holds 1.66 electrons, and the two across it 1.58 each on average; O4's p orbital along the axis of Vzz holds 1.57 electrons, and the two across it 1.68 each on average. These counts move charge from anions to cations, so they compare only between sites with like neighbours, and to about 0.03 electron. In our tests an imbalance of under 0.2 electron followed the gradient poorly.", "Where the asymmetry is near 1, Vzz's sign and axis say little.", "The remaining notes are on the crystal's structure and ground state.", "The magnetic order is undecided, since the lowest states are too close to rank with confidence."]}, "run_times": {"this_property": ["r²SCAN single point with electric field gradients (42 atoms, 60 k-points, spin-polarised): 2.7 min on 16 vCPUs (AMD EPYC).", "r²SCAN single point (42 atoms, 60 k-points, spin-polarised): 2.9 min on 16 vCPUs (AMD EPYC).", "Together these used 89 vCPU-minutes."]}}